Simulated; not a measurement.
{"what": "The passage of one Ga atom through graphene with a divacancy rebuilt as three pentagons and three heptagons.", "series": ["Metals through graphene with a divacancy rebuilt as three pentagons and three heptagons (the metal changes)", "Ga through openings in graphene (the opening changes)"], "method": "Plane-wave PAW DFT in our DFT code, with a smooth cutoff about 390 eV, Gaussian smearing of 0.05 eV, a dipole correction and a search for lower electronic states at each minimum and top. Structures, and every value that names no other method, are from r²SCAN+rVV10 on a shifted 2×2 k-mesh, at its own lattice constant. The values of HSE06+rVV10, rev-vdW-DF2, RPBE are single points at those structures, and not their own minima or saddles. HSE06's rVV10 has our DFT code's own fitted damping. RPBE has no dispersion. Each value under energies includes the change that r²SCAN+rVV10 gave on a shifted 4×4 k-mesh. The periodic cell is neutral, with one guest, and the sheet free-standing, with no substrate, metal film or field. Energies are static, with no zero-point or thermal terms, and with collinear spin and no spin–orbit coupling.", "search": "The learned potential PET-MAD-S 1.6 proposed the structures: it dropped the atom on up to ten spots of each face (or of one, where they're alike) and put it at 16 random places in the sheet, all within 2.3 Å of the defect's middle, and relaxed 3 ways through, of which 2 had their minima relaxed in DFT. The minima and tops given here were then relaxed in r²SCAN+rVV10, with every atom free and the cell fixed, the tops by a climbing elastic band. The atom was also dropped into the widest channel in r²SCAN+rVV10 itself. The path is the lowest over all those hops, which may be joined through copies by symmetry. Hops that looked far lower than the highest weren't climbed. No path was tried on which the atom stays behind in place of one of the sheet's, so a lower route may exist.", "lab_check": "The barriers are unchecked, as we found no measured one for a metal's passage through a known opening. Against related measurements, mostly on supported sheets or bulk crystals, r²SCAN+rVV10 missed two of our marks. Taking a top under the free atom's energy plus 0.3 eV as passable, it gave 4 of 5 reported outcomes (3 of them inferred with DFT's help), but not the only one that was blocked, Au at bilayer silica. For K on graphene it gave a binding 46% (0.46 eV) stronger, and a height just over 7% lower, than those on graphite, against marks of 25% and 7%. It met our marks on 6 bond lengths in graphene's holes (1.2% off on average; 4 are EXAFS fits of N-doped carbon powders) and on adatoms' sites and magnetism (5 of 6 right, but not Co's site).", "known_errors": "The search can miss a lower path or minimum. A second one, with other random starts and twice the effort, moved 5 of 58 random cases' barriers by over 0.1 eV: one down by 0.4 eV (53%), and four up by 8 to 14%. Another learned potential led DFT to a barrier over 0.1 eV lower in 2 of 27 (by 4 to 5%), and to such a deeper minimum in 1 of 28 (by 7% of its binding). Cells about twice as large moved 10 barriers by 0.05 eV on average (1.5% of their mean, but 45% of the smallest), and their binding energies by up to 7%, though the cases that depend most on the k-mesh weren't among them. In 4 cases VASP, on the same structures, differed by up to 0.02 eV in the barrier (at most 8%) and up to 0.13 eV in the binding energy (29% of that one).", "definitions": "A minimum counts if the guest has pulled none of the sheet's atoms from its place and lies within 3.1 Å of the defect's axis, or else only where no other was found. A landing is the lowest such one that an atom dropped from that side relaxed into, which can lie within the sheet, or at which the proposed paths stopped at over 0.5 Å from the middle on that side, if the way from there has the same top. A barrier is the path's top over that landing, so it leaves out the energy to get away again afterwards. The binding energy is the free atom's and the empty sheet's, less that of the deepest minimum that counts, which needn't lie on the path. A height is over the sheet's middle plane, as that lies about the atom. The solid metal is α-Ga.", "empty_sheet": {"cell": "C70", "unstrained_lattice_constant_A": 2.455, "faces_are_alike": true, "widest_straight_channel_radius_to_the_nuclei_A": 1.59, "buckling_A": 0.01, "cell_moment_muB": {"r²SCAN+rVV10": 0.0, "HSE06+rVV10": 0.0, "rev-vdW-DF2": 0.0, "RPBE": 0.0}, "about_the_moments": "On the finer k-mesh r²SCAN+rVV10 gives the cell 0.72 μB, so these moments, and the splitting of any levels, come partly from the coarser one.", "work_function_of_the_upper_face_eV": 4.74, "about": "This is the lowest form that was found from starts near the plain cut. One whose atoms have hopped to other sites could be lower."}, "free_atom_moment_muB": {"r²SCAN+rVV10": 1.0, "HSE06+rVV10": 1.0, "rev-vdW-DF2": 1.0, "RPBE": 1.0}, "energies": {"barrier_from_above_eV": {"r²SCAN+rVV10": 5.22, "HSE06+rVV10": 5.47, "rev-vdW-DF2": 5.56, "RPBE": 5.72}, "binding_energy_eV": {"r²SCAN+rVV10": 2.44, "HSE06+rVV10": 2.6, "rev-vdW-DF2": 2.34, "RPBE": 1.82}, "top_over_the_free_atom_eV": {"r²SCAN+rVV10": 2.78, "HSE06+rVV10": 2.87, "rev-vdW-DF2": 3.23, "RPBE": 3.9}, "deepest_minimum_over_the_solid_metal_eV": {"r²SCAN+rVV10": 0.59}, "top_over_the_solid_metal_eV": {"r²SCAN+rVV10": 5.81}, "deepest_minimum_over_an_adatom_on_the_perfect_sheet_eV": {"r²SCAN+rVV10": -1.45, "HSE06+rVV10": -1.6, "rev-vdW-DF2": -1.32, "RPBE": -1.34}, "top_over_an_adatom_on_the_perfect_sheet_eV": {"r²SCAN+rVV10": 3.76, "HSE06+rVV10": 3.87, "rev-vdW-DF2": 4.24, "RPBE": 4.38}}, "agreement": {"barrier_from_above": "The 4 functionals span 0.50 eV (10% of r²SCAN+rVV10's value), and agree on the sign.", "binding_energy": "The 4 functionals span 0.78 eV (32% of r²SCAN+rVV10's value), and agree on the sign.", "top_over_the_free_atom": "The 4 functionals span 1.12 eV (40% of r²SCAN+rVV10's value), and agree on the sign."}, "rates": {"about": "log₁₀ of the passages a second of an atom at the upper landing, by Arrhenius's law with an assumed, and not calculated, attempt frequency of 10¹³ per second. It leaves out getting away on the far side, and the atom's leaving by easier ways.", "at_100_C": {"r²SCAN+rVV10": -57.5, "HSE06+rVV10": -60.9, "rev-vdW-DF2": -62.1, "RPBE": -64.3, "spread_in_decades": 6.8}, "at_400_C": {"r²SCAN+rVV10": -26.1, "HSE06+rVV10": -28.0, "rev-vdW-DF2": -28.6, "RPBE": -29.8, "spread_in_decades": 3.7}}, "landing_from_above": {"height_A": 2.16, "nearest_neighbours_A": {"C": [2.37, 2.48, 2.48, 2.59, 2.59]}, "guest_hirshfeld_moment_muB": 0.0, "guest_bader_charge_e": 0.58, "largest_move_of_a_sheet_atom_A": 0.04, "cell_moment_muB": {"r²SCAN+rVV10": 0.0, "HSE06+rVV10": 0.0, "rev-vdW-DF2": 0.0, "RPBE": 0.0}, "work_function_of_the_upper_face_eV": 4.48}, "top_of_the_path": {"height_A": 1.01, "nearest_neighbours_A": {"C": [1.91, 1.93, 1.95, 2.1]}, "guest_hirshfeld_moment_muB": 0.0, "guest_bader_charge_e": 1.13, "sheet_bonds_opened": ["C–C from 1.52 to 2.68 Å", "C–C from 1.49 to 2.60 Å"], "largest_move_of_a_sheet_atom_A": 1.34, "cell_moment_muB": {"r²SCAN+rVV10": 0.0, "HSE06+rVV10": 0.0, "rev-vdW-DF2": 0.0, "RPBE": 0.0}, "work_function_of_the_upper_face_eV": 4.62, "energy_of_bending_the_sheet_alone_eV": 8.32}, "path": {"about": "From above to below, in r²SCAN+rVV10, without the finer mesh. Energies count from the landing from above, and the images' include the smearing's entropy.", "steps": [{"minimum_eV": 0.0, "height_A": 2.16, "nearest_neighbours_A": {"C": [2.37, 2.48, 2.48, 2.59, 2.59]}}, {"hop": "not climbed, as it looked far lower than the highest"}, {"minimum_eV": 0.19, "height_A": 2.2, "nearest_neighbours_A": {"C": [2.31, 2.53, 2.55]}}, {"hop": "climbed", "top_eV": 5.24, "images_height_A": [2.2, 2.17, 2.15, 2.0, 1.47, 1.01, 0.41, -0.06, -0.35], "images_eV": [0.18, 0.2, 0.31, 1.11, 4.77, 5.24, 5.09, 4.91, 4.85], "images_cell_moment_muB": [0, 0, 0, 0, 0, 0, 0, 0, 0]}, {"minimum_eV": 4.85, "height_A": -0.35, "nearest_neighbours_A": {"C": [1.82, 1.89, 2.06, 2.1]}}, {"hop": "climbed", "top_eV": 5.23, "images_height_A": [-0.35, -0.65, -1.12, -1.82, -2.16, -2.2], "images_eV": [4.85, 4.95, 5.25, 1.52, 0.23, 0.18], "images_cell_moment_muB": [0, 0, 0, 0, 0, 0]}, {"minimum_eV": 0.19, "height_A": -2.2, "nearest_neighbours_A": {"C": [2.31, 2.53, 2.55]}}, {"hop": "not climbed, as it looked far lower than the highest"}, {"minimum_eV": 0.0, "height_A": -2.16, "nearest_neighbours_A": {"C": [2.37, 2.48, 2.48, 2.59, 2.59]}}], "crosses_this_far_from_the_axis_A": 1.1, "higher_paths_tops_eV": [5.77]}, "structures": {"about": "Cartesian positions in Å, from r²SCAN+rVV10, of the guest and of 24 of the sheet's atoms about its way.", "cell": [[14.728, 0.0, 0.0], [-7.364, 12.755, 0.0], [0.0, 0.0, 14.0]], "empty": ["C -1.27 3.60 0.00", "C -0.17 2.70 0.00", "C 2.36 -2.65 0.00", "C 3.62 -3.43 0.00", "C 2.42 -1.20 0.00", "C 2.42 1.20 0.00", "C 3.75 0.69 0.00", "C 1.12 3.37 0.00", "C 2.36 2.65 0.00", "C 3.75 -0.70 0.00", "C -3.47 0.72 0.00", "C -2.48 -2.90 0.00", "C -1.27 -3.59 0.00", "C -3.48 -0.72 0.00", "C -2.25 -1.50 0.00", "C -2.25 1.50 0.00", "C -2.48 2.90 0.00", "C 1.16 -4.84 0.00", "C -0.17 -2.70 0.00", "C 1.12 -3.37 0.00", "C 0.00 0.00 0.00", "C 1.49 0.00 0.00", "C -0.74 1.29 0.00", "C -0.74 -1.29 0.00"], "landing_from_above": ["Ga 2.47 0.00 2.18", "C -1.27 3.59 -0.02", "C -0.17 2.70 -0.01", "C 2.36 -2.67 0.00", "C 3.61 -3.43 0.00", "C 2.42 -1.21 0.01", "C 2.42 1.21 0.02", "C 3.75 0.70 0.04", "C 1.12 3.37 -0.01", "C 2.36 2.67 0.01", "C 3.75 -0.70 0.04", "C -3.48 0.72 0.00", "C -2.48 -2.90 -0.01", "C -1.27 -3.59 -0.01", "C -3.48 -0.72 0.00", "C -2.26 -1.50 0.00", "C -2.26 1.50 -0.01", "C -2.48 2.90 -0.02", "C 1.16 -4.85 -0.02", "C -0.17 -2.70 -0.01", "C 1.12 -3.37 -0.01", "C -0.04 0.00 0.00", "C 1.49 0.00 0.03", "C -0.76 1.28 0.00", "C -0.76 -1.28 0.00"], "top_of_the_path": ["Ga 0.41 -1.18 1.41", "C -1.29 3.65 -0.34", "C -0.21 2.78 -0.10", "C 2.49 -2.75 0.16", "C 3.70 -3.48 -0.07", "C 2.61 -1.30 0.21", "C 2.52 1.12 0.30", "C 3.83 0.66 0.01", "C 1.11 3.35 0.07", "C 2.37 2.59 0.21", "C 3.87 -0.74 -0.06", "C -3.55 0.77 -0.08", "C -2.46 -2.90 0.53", "C -1.20 -3.59 0.56", "C -3.61 -0.70 0.12", "C -2.51 -1.48 0.55", "C -2.39 1.63 -0.16", "C -2.54 2.99 -0.40", "C 1.24 -4.94 0.08", "C 0.06 -2.92 0.66", "C 1.27 -3.53 0.30", "C -0.80 0.28 0.52", "C 1.76 -0.16 0.54", "C -0.92 1.51 0.02", "C -1.43 -0.71 0.99"]}, "run_times": ["relaxation with r²SCAN+rVV10 in our DFT code (2 atoms): 4 s on 8 vCPUs (AMD EPYC).", "starting structures, relaxed by the learned potential PET-MAD-S 1.6 (70 atoms): 69 s on 4 vCPUs (AMD EPYC).", "r²SCAN+rVV10 relaxations in our DFT code, with searches for lower electronic states, 10 runs (70 to 71 atoms): 52 to 867 s each on 16 vCPUs (AMD EPYC, AMD EPYC 9755, Intel Xeon).", "a search for resting places and paths, by the learned potential PET-MAD-S 1.6 (71 atoms): 854 s on 8 vCPUs (AMD EPYC).", "r²SCAN+rVV10 climbing elastic band in our DFT code, with a search for lower electronic states at its top, 3 runs (71 atoms): 285 to 1,139 s each on 16 vCPUs (AMD EPYC, Intel Xeon).", "single points in our DFT code, with searches for lower electronic states, by r²SCAN+rVV10, rev-vdW-DF2, RPBE, 4 runs (1 to 71 atoms): 255 to 905 s each on 16 vCPUs (AMD EPYC).", "HSE06+rVV10 single point in our DFT code, started from r²SCAN+rVV10's, with searches for lower electronic states, 2 runs (71 atoms): 25 to 27 s each on one H100.", "single points in our DFT code, with searches for lower electronic states, by r²SCAN+rVV10 (70 atoms): 427 s on 16 vCPUs (Intel Xeon).", "HSE06+rVV10 single point in our DFT code, started from r²SCAN+rVV10's, with searches for lower electronic states, 2 runs (1 to 70 atoms): 20 to 21 s each on one H200.", "r²SCAN+rVV10 relaxation of the solid metal in our DFT code (4 atoms): 41 s on 8 vCPUs (Intel Xeon)."]}